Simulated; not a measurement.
{"formula": "Mg2ZnO3", "space_group": "Cmc2_1", "property": "point defect", "of": {"defect": "interstitial Zn"}, "method": {"name": "r²SCAN supercell at one k-point, searched from several starting structures in PBEsol, relaxed in VASP, given its energies by single points in our DFT code, corrected for its size, and set against HSE06's band edges", "program": "VASP 6.6.1 for the supercells' structures, with our DFT code for their energies, our DFT code for the band edges and the permittivity, and pydefect 0.10.1 for the correction", "known_error": "This sort of defect wasn't checked systematically, but donors' levels deeper than 0.1 eV were 0.4 eV from measured ones on average, and anion vacancies' 0.6 eV; formation energies were 0.5 eV off for Schottky and Frenkel pairs, nearly all in halides, and a like calculation of neutral oxygen vacancies was 0.8 eV off. All those tests but the oxygen vacancies' had VASP's energies for the supercells, and not our DFT code's. The cells weren't relaxed again in our DFT code, which would usually change the energies only slightly."}, "notes": ["Charges from +2 to 0 were calculated, in a supercell of 72 atoms whose images lie 9.8 Å apart. There, at one mean-value k-point, away from Γ, VASP relaxed six defect structures with PBEsol, and then, with r²SCAN, the best at each charge that the defect held. A relaxation stops, often at its first step in the second functional, once it is predicted to gain under 4 meV more in the first or 8 meV in the second, and that gain is counted. One that runs out of steps may have up to 50 meV left. The size correction (after Kumagai and Oba) uses a static permittivity of 6.1 to 7.3 by axis.", "Only its likeliest places were calculated, so a lower one may have been missed. Only the nearest neighbours are listed, so longer bonds may be left out. HSE06 often makes so wide a gap too narrow, by a few tenths of an eV or, in the widest, by over 2 eV, so levels may lie further from one edge or both than is given, and one just inside the true gap may be missed. The edges' error also passes into the formation energies of charged states, and of those with a shallow or localised carrier.", "The remaining notes are on the crystal's structure and ground state.", "The gap in r²SCAN is typically 20 to 30% too narrow, by our tests."], "caution": "Some of these results are doubtful; see the notes after them.", "values": {"host_band_gap_eV": 4.3, "stable_charges": [2, 1], "further_charges_may_be_stable": true, "transition_levels": [{"charges": "+2/+1", "above_valence_band_eV": null, "below_conduction_band_eV": null}], "formation_energy_with_fermi_level_at_valence_band_top_eV": {"+2": -2.58, "+1": null}, "formation_energy_with_fermi_level_in_mid_gap_eV": 1.72, "growth_for_these_energies": {"favours_the_defect": "most", "chemical_potentials_from_elements_at_0_K_eV": {"Zn": 0.0}, "in_equilibrium_with": ["the phases into which the crystal would decompose, in its place", "elemental Zn"]}, "opposite_growth": {"chemical_potentials_from_elements_at_0_K_eV": {"Zn": -2.17}, "in_equilibrium_with": ["the phases into which the crystal would decompose, in its place", "O₂ gas at 1000 K and 1 bar", "solid ZnO from the Materials Project"], "adds_to_formation_energy_eV": 2.17}, "unpaired_electrons": {"+2": 0, "+1": 1}}, "structure": {"cell": {"a": 9.781, "b": 5.645, "c": 5.131}, "sites": [["Mg", "8b", 0.1663, 0.168, 0], ["Zn", "4a", 0, 0.3324, 0.4979], ["O", "4a", 0, 0.3329, 0.8865], ["O", "8b", 0.1677, 0.1648, 0.3856]], "relaxed_in": "r²SCAN", "starting_structure": "a calculated one from the Alexandria database"}, "ground_state": {"method": "r²SCAN", "program": "our DFT code", "energy_above_hull_meV_per_atom": 72, "magnetic_order": "none"}, "notes_on_the_results": {"notes": ["Aligned by the mean electrostatic potential, HSE06's valence-band top lies 0.87 eV below r²SCAN's, and its conduction-band bottom 0.26 eV above r²SCAN's, whose gap is 3.17 eV with the supercell's settings. Unless it is said below, a deep level stays put while those edges move, so its depth changes by that edge's shift.", "The formation energies and levels are from single points in our DFT code with r²SCAN, at the same k-point, on the structures that VASP relaxed: the perfect cell's and the defect's at charges of +2, +1 and 0, and also as the trapped electron distorts it. The elements' energies are our DFT code's too, as the chemical potentials are. The structures, the spins, the orbitals that decide which states count, the band masses and the relaxation that follows a capture are VASP's. So are r²SCAN's own gap and band edges above.", "It isn't known whether the defect can turn negative.", "At a charge of +2, it has 6 O at 1.99 to 2.43 Å, 1 Zn at 2.39 Å and 1 Mg at 2.41 Å. At a charge of +1 the defect has the localised electron. 29% of its orbital is on one Zn, with 33% in all on three O and 10% on another Zn nearby. The first Zn's 4 bonds to O, of 1.99 to 2.19 Å, change by between −0.07 and +0.25 Å. The Zn moves 0.45 Å relative to those neighbours.", "These energies put the crystal 72 meV per atom above its competing phases of other formulas, so it is taken as level with them, which narrows the chemical potentials' range or fixes them.", "The following capture's numbers are only for information, and aren't settled, since the energy of one of its two charges isn't. At a charge of +1 the defect can capture a hole from the valence-band top, which frees 3.07 eV. The atoms then move, by 7.5 amu^½ Å in mass-weighted distance, and give 1.25 eV to phonons, so the emission peaks at 1.82 eV. Of that relaxation, 0.33 eV is the correction for the cell's size, mostly for the ions' polarisation beyond it. The motion and its forces are only those within the cell. By the forces that set off that motion, the phonons' mean energy is 51 meV, and so the Huang–Rhys factor is 25. That makes the band 0.59 eV wide at half its height in the cold, and 0.68 eV at 300 K. The two states' parabolas cross 0.66 eV up, which is the classical barrier to capture without light. Any error in HSE06's gap passes into these energies.", "These further numbers aren't settled. A state at a charge of 0 isn't counted, since this method can't put a further, loosely held electron on the same footing as the trapped first one. If it is counted, then by r²SCAN's own states, at +2, +1 and 0, without the trapped one, (+1/0) lies 0.08 eV inside the conduction band. A carrier in a wide orbital is counted from its band edge there, and moves with it from r²SCAN to HSE06. The energy of so spread an electron depends on the cell. At its one k-point, the perfect crystal's lowest empty level lies 0.71 eV above the conduction-band bottom.", "At a charge of +1 the electron is loosely trapped. In our tests such ones came out up to 1.1 eV deeper than in HSE06, so that charge's energy and levels aren't settled. Whether a charge more negative than +1 is stable isn't known, since that turns on an energy that this method can't give.", "These numbers aren't settled, and are only for information. With the Fermi level at the valence-band top, the formation energy came out at 0.49 eV at a charge of +1 and 4.68 eV or less at 0. A bound isn't a run's energy, but that of the next charge with a weakly bound carrier added. A localised carrier's energy is from an orbital of the distorted cell without it, and moves with its band edge from r²SCAN to HSE06. Counted from the valence-band top, the runs put the level (+2/+1) at 3.07 eV.", "O₂ is taken as no richer than at 1000 K and 1 bar, and all else is at 0 K. With the Fermi level less than 1.29 eV above the valence-band top its energy is below zero, so it would form until it had pushed the Fermi level back. No growth is in equilibrium with so unstable a crystal. Its own atoms' chemical potentials are on average 0.07 eV higher than those that are used, and one element's may be many times that, which would shift the formation energies, but not the levels.", "The remaining notes are on the crystal's structure and ground state.", "Another structure of this formula, one from the Materials Project in space group P-3m1, lies 38 meV per atom below the crystal."]}, "run_times": {"this_property": ["Our DFT code, r²SCAN single point (12 atoms, 72 k-points): 8 s on 4 vCPUs (AMD EPYC).", "Our DFT code, HSE06 single point (12 atoms, 36 k-points): 18 s on 16 vCPUs (AMD EPYC).", "Our DFT code, r²SCAN single point with band energies (12 atoms, 150 k-points, bands at 4 k-points): 12 s on 4 vCPUs (AMD EPYC).", "Our DFT code, r²SCAN DFPT Γ-point phonons, permittivity and Born charges with their ground state (12 atoms, 72 k-points, further k-points of its own for the field's response): 24 s on 16 vCPUs (AMD EPYC).", "pydefect, finite-size charge corrections, 11 runs: 2 to 5 s each on 4 vCPUs (AMD EPYC), summing to 34 s.", "Our DFT code, r²SCAN single point, 5 runs (1 k-point): from 21 s (72 atoms) to 94 s (73 atoms, spin-polarised, charged cell) on 4 vCPUs (Intel Xeon), summing to 4.1 min.", "Our DFT code, r²SCAN single point with band energies (12 atoms, 150 k-points, bands at 16 k-points): 31 s on 4 vCPUs (Intel Xeon).", "Its runs, timed or not, include those on the perfect crystal, and any on an element, but not those behind its hull of competing phases."]}}